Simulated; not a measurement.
{"formula": "BaIr4In2Ge4", "space_group": "I-42m", "property": "band gap under pressure", "method": {"name": "r²SCAN, from cells of slightly less and more volume with the shape and atoms relaxed, at 0 K", "program": "dft", "known_error": "In our tests of r²SCAN on nine mostly stiff crystals without moments, the gap's dE/d ln V was on average 1.0 eV from the measured one and its dE/dP 7 meV per GPa, though a soft crystal's error per GPa can be many times that."}, "notes": ["The slopes leave out spin–orbit coupling, which can change them.", "The remaining notes are on the crystal's structure and ground state.", "In an intermetallic compound, boride, carbide or silicide of a transition metal, the gap in r²SCAN can be too wide as well as too narrow."], "caution": "Some of these results are doubtful; see the notes after them.", "values": {"gap_slope_with_pressure_meV_per_GPa": 7.1, "gap_slope_with_log_volume_eV": -1.0, "least_direct_gap_slope_with_log_volume_eV": -0.71, "hydrostatic_bulk_modulus_GPa": 140}, "structure": {"cell": {"a": 7.023, "c": 8.747}, "sites": [["Ba", "2a", 0, 0, 0], ["Ir", "8i", 0.155, 0.155, 0.3953], ["In", "4c", 0, 0.5, 0], ["Ge", "8i", 0.1849, 0.1849, 0.6906]], "relaxed_in": "r²SCAN", "starting_structure": "a calculated one, made by putting other elements into a structure from the Materials Project or the Crystallography Open Database and relaxing it with the learned potential PET-OMat"}, "ground_state": {"method": "r²SCAN", "program": "dft", "energy_above_hull_meV_per_atom": 0, "band_gap_eV": 0.34, "band_gap_with_spin_orbit_eV": 0.3, "magnetic_order": "none"}, "notes_on_the_results": {"notes": ["With 1% less and more volume (steps of 0.01 in ln V), and the shape and atoms relaxed, the pressure changes by +1.44 and −1.37 GPa, which is a bulk modulus of 140 GPa. Each 1% of volume changes a by 0.36% and c by 0.28%.", "The r²SCAN gap changes by +10 meV when squeezed and by −10 meV when stretched, so dE/d ln V is −1.00 eV and dE/dP is 7.1 meV per GPa.", "The least direct gap changes by +7 meV when squeezed and by −7 meV when stretched, so its dE/d ln V is −0.71 eV and its dE/dP is 5.1 meV per GPa.", "A slope of under 1 eV in the volume is within the method's error, so even its sign is unsure."]}, "run_times": {"this_property": ["r²SCAN relaxation in a fixed cell, 5 runs (11 atoms, 192 k-points): from 10 s (1 step) to 18 s (4 steps) on 16 vCPUs (AMD EPYC), summing to 68 s.", "r²SCAN single point with band energies, 3 runs (11 atoms, 5×5×5 k-mesh, bands at 40 k-points): 24 to 28 s each on 4 vCPUs (AMD EPYC), summing to 76 s.", "Together these used 23 vCPU-minutes."]}}